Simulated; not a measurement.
{"material": "amorphous Be₀.₆Zr₀.₄O₁.₄ on InP", "family": "amorphous insulators on silicon, germanium and other cubic channels", "design": {"channel": "InP", "host": "Be", "guest": "Zr", "share": 0.4, "nitrogen": 0}, "what": "one cell of amorphous Be₀.₆Zr₀.₄O₁.₄", "formula": "Be30Zr20O70", "method": "Quenched from the melt with the learned potential PET-MAD, which also gave the vibrations, and relaxed with its cell in r²SCAN (our DFT code). The gap with vibrations is from one snapshot, so its difference from the gap at rest is noisy. A gap is at Γ. It passes over one filled level for every 20 anions, and up to as many empty ones that are spread over fewer than ten atoms. The optical permittivity is from r²SCAN in VASP.", "check_against_measurements": {"summary": "This method failed its check, against internal photoemission from one group on 12 channels and photoemission from seven groups on silicon. Between channels, a change in the insulator's conduction edge over the channel's valence edge was 0.68 eV off (root mean square), where 0.5 was allowed and predicting no change gives 0.70. A change of insulator was 0.69 eV off for electrons, against 0.64, and 0.87 for holes, against 0.92. Without silica, both were about twice as far off as predicting no change. Against internal photoemission, the conduction edges of insulators other than silica lay 0.5 eV too low on silicon, on average, and 0.5 eV too high on germanium. Barriers for holes were 0.7 eV too high on average, and Al₂O₃'s and HfO₂'s on silicon 0.9 to 2.3 eV too high. Nine of the alloy channels weren't compared, SiGe among them. The channel's gap, which the barrier for electrons subtracts, is unchecked, as are the density, the permittivity and the bonds.", "properties": {}}, "caveats": ["By our own rule, a cell is partly crystallised if its cations' strongest Bragg peak is over half a perfect crystal's. Glassy ones have 0.15 to 0.4 of it, and some lie between.", "The hybrid's gaps of these glasses can miss those of real films by about 2 eV either way. Silica's is 9.9 eV against a measured 8.9 (Afanas'ev and Stesmans, 2000)."], "quench_ps": 14.4, "partly_crystallised": false, "density_g_cm3": 4.17, "optical_permittivity_zz": 3.738, "gap_ev": {"r2scan": 4.516, "hse06": 5.647, "dielectric_dependent_pbe0": 6.591, "dielectric_dependent_pbe0_with_vibrations": 6.412}, "cations": {"Be": {"anions_around": 3.833, "median_bond_angstrom": 1.625}, "Zr": {"anions_around": 6.75, "median_bond_angstrom": 2.138}}, "largest_force_left_ev_angstrom": 0.035, "structure_from_learned_potential": {"lattice_angstrom": [[10.891, 0.0, 0.0], [0.0, 10.891, 0.0], [0.0, 0.0, 10.891]], "sites_fractional": [["O", 0.0448, 0.7357, 0.845], ["O", 0.2564, 0.4862, 0.1097], ["O", 0.1221, 0.0954, 0.5833], ["O", 0.3209, 0.7186, 0.6368], ["O", 0.4458, 0.5507, 0.7903], ["O", 0.9847, 0.3176, 0.5446], ["O", 0.6836, 0.1878, 0.7758], ["Zr", 0.039, 0.6899, 0.2668], ["Zr", 0.0724, 0.5144, 0.5708], ["Zr", 0.8321, 0.5075, 0.1141], ["O", 0.4333, 0.8527, 0.8093], ["O", 0.487, 0.229, 0.175], ["O", 0.2816, 0.6419, 0.9205], ["O", 0.1854, 0.8221, 0.3538], ["Be", 0.4435, 0.8066, 0.1551], ["O", 0.2193, 0.5161, 0.6749], ["Be", 0.7517, 0.5687, 0.3789], ["Be", 0.2958, 0.4013, 0.6298], ["Zr", 0.7861, 0.5784, 0.8144], ["Zr", 0.1054, 0.6108, 0.9768], ["O", 0.6706, 0.3756, 0.1238], ["Zr", 0.4955, 0.5787, 0.4029], ["Zr", 0.3382, 0.4525, 0.9279], ["Be", 0.2827, 0.2193, 0.8268], ["Zr", 0.8079, 0.2724, 0.6591], ["Zr", 0.8714, 0.0601, 0.1648], ["Be", 0.4482, 0.3354, 0.2853], ["O", 0.472, 0.5372, 0.0415], ["O", 0.9661, 0.9316, 0.5312], ["Be", 0.1873, 0.7614, 0.6346], ["Be", 0.2394, 0.3176, 0.4052], ["Be", 0.2173, 0.837, 0.0398], ["O", 0.0871, 0.5746, 0.3965], ["O", 0.2091, 0.3302, 0.5417], ["Zr", 0.475, 0.7018, 0.9202], ["Zr", 0.733, 0.7838, 0.2427], ["Be", 0.2485, 0.0215, 0.6546], ["O", 0.1466, 0.1783, 0.9018], ["O", 0.7035, 0.5444, 0.9806], ["O", 0.4217, 0.9072, 0.2712], ["Zr", 0.8273, 0.0726, 0.8498], ["O", 0.7609, 0.1985, 0.2354], ["Be", 0.1019, 0.8725, 0.8197], ["O", 0.6986, 0.8888, 0.3928], ["O", 0.132, 0.7479, 0.1092], ["Be", 0.1481, 0.4166, 0.1798], ["O", 0.6535, 0.8744, 0.6254], ["O", 0.6454, 0.6284, 0.2817], ["O", 0.9533, 0.9039, 0.2692], ["Zr", 0.3827, 0.0879, 0.2675], ["Be", 0.1046, 0.2365, 0.5652], ["O", 0.3715, 0.9577, 0.5851], ["Be", 0.766, 0.2684, 0.0942], ["Be", 0.995, 0.0294, 0.647], ["O", 0.7212, 0.9182, 0.8772], ["O", 0.5802, 0.7925, 0.0727], ["O", 0.871, 0.6898, 0.1606], ["O", 0.9169, 0.264, 0.815], ["Be", 0.5041, 0.2265, 0.4494], ["O", 0.319, 0.087, 0.0856], ["O", 0.7144, 0.4376, 0.7226], ["Be", 0.3414, 0.7875, 0.3288], ["Be", 0.5954, 0.4482, 0.0161], ["O", 0.3856, 0.689, 0.2276], ["O", 0.4182, 0.4888, 0.569], ["O", 0.1728, 0.9334, 0.942], ["O", 0.7424, 0.168, 0.9962], ["Be", 0.6286, 0.2754, 0.2265], ["Be", 0.6727, 0.8879, 0.01], ["O", 0.7727, 0.293, 0.4752], ["O", 0.3363, 0.2681, 0.9692], ["O", 0.1959, 0.8876, 0.7043], ["O", 0.2026, 0.0936, 0.3068], ["O", 0.6367, 0.7026, 0.8178], ["Zr", 0.9072, 0.3095, 0.3572], ["O", 0.1267, 0.3389, 0.3184], ["O", 0.554, 0.3497, 0.9074], ["Be", 0.2272, 0.1959, 0.0317], ["O", 0.3613, 0.8377, 0.0383], ["Zr", 0.0181, 0.3157, 0.955], ["O", 0.8389, 0.4705, 0.3083], ["O", 0.0042, 0.9893, 0.7937], ["Zr", 0.8173, 0.8253, 0.5332], ["O", 0.5142, 0.0864, 0.4125], ["O", 0.3446, 0.3312, 0.7505], ["O", 0.4492, 0.7538, 0.4399], ["Zr", 0.0819, 0.971, 0.3868], ["O", 0.9619, 0.0747, 0.006], ["Be", 0.6959, 0.8226, 0.7622], ["O", 0.9874, 0.1424, 0.2984], ["O", 0.8999, 0.3263, 0.1032], ["Be", 0.3738, 0.5534, 0.1672], ["O", 0.8416, 0.6937, 0.4043], ["Be", 0.1188, 0.2064, 0.2501], ["O", 0.1475, 0.4347, 0.9055], ["O", 0.0642, 0.7057, 0.6022], ["O", 0.1346, 0.265, 0.1159], ["O", 0.514, 0.1065, 0.9518], ["O", 0.0384, 0.5255, 0.1541], ["O", 0.8349, 0.7498, 0.7087], ["O", 0.4104, 0.4703, 0.2823], ["Be", 0.3501, 0.8472, 0.6863], ["Be", 0.6472, 0.3664, 0.4681], ["Be", 0.9804, 0.693, 0.7185], ["Be", 0.6185, 0.2048, 0.9081], ["O", 0.31, 0.0905, 0.7699], ["Be", 0.0789, 0.0468, 0.9132], ["O", 0.5627, 0.2863, 0.5702], ["O", 0.9407, 0.5429, 0.7006], ["Zr", 0.5303, 0.3883, 0.7186], ["O", 0.3644, 0.257, 0.3775], ["O", 0.9273, 0.5181, 0.9437], ["Zr", 0.5243, 0.9186, 0.4916], ["Zr", 0.3727, 0.993, 0.9131], ["Be", 0.3516, 0.5872, 0.6682], ["O", 0.6575, 0.5139, 0.4777], ["O", 0.5777, 0.3215, 0.3516], ["Be", 0.4376, 0.1919, 0.0422], ["O", 0.862, 0.0957, 0.6559], ["O", 0.7473, 0.9337, 0.1229]]}, "structure_after_r2scan": {"lattice_angstrom": [[10.864, 0.122, -0.085], [0.122, 10.91, 0.156], [-0.085, 0.156, 10.804]], "sites_fractional": [["O", 0.0475, 0.7386, 0.8432], ["O", 0.2523, 0.4888, 0.108], ["O", 0.1201, 0.1004, 0.5817], ["O", 0.3166, 0.7207, 0.634], ["O", 0.4471, 0.5512, 0.7899], ["O", 0.9832, 0.3228, 0.5454], ["O", 0.6817, 0.1924, 0.7787], ["Zr", 0.0407, 0.6962, 0.2625], ["Zr", 0.0699, 0.5179, 0.5694], ["Zr", 0.8293, 0.5107, 0.1164], ["O", 0.4298, 0.8519, 0.8067], ["O", 0.4859, 0.2273, 0.1746], ["O", 0.2809, 0.6424, 0.9174], ["O", 0.1939, 0.824, 0.3558], ["Be", 0.4461, 0.8037, 0.1562], ["O", 0.2188, 0.5186, 0.674], ["Be", 0.7507, 0.5659, 0.3816], ["Be", 0.296, 0.4041, 0.6281], ["Zr", 0.7845, 0.5787, 0.8118], ["Zr", 0.1058, 0.6096, 0.9773], ["O", 0.6702, 0.3754, 0.1272], ["Zr", 0.494, 0.5766, 0.3994], ["Zr", 0.3375, 0.4533, 0.9252], ["Be", 0.2822, 0.2204, 0.8257], ["Zr", 0.8067, 0.2766, 0.6588], ["Zr", 0.8708, 0.0572, 0.1641], ["Be", 0.4452, 0.3329, 0.2864], ["O", 0.4698, 0.5346, 0.0439], ["O", 0.9641, 0.9386, 0.5306], ["Be", 0.182, 0.7638, 0.6327], ["Be", 0.2407, 0.3186, 0.4052], ["Be", 0.2208, 0.8339, 0.0365], ["O", 0.0928, 0.5795, 0.3951], ["O", 0.2088, 0.3343, 0.5412], ["Zr", 0.4771, 0.6981, 0.9195], ["Zr", 0.7264, 0.7815, 0.2438], ["Be", 0.2462, 0.0255, 0.6515], ["O", 0.1463, 0.1796, 0.9003], ["O", 0.6989, 0.5433, 0.9785], ["O", 0.4273, 0.9046, 0.2696], ["Zr", 0.8283, 0.0736, 0.8504], ["O", 0.7609, 0.1949, 0.2373], ["Be", 0.1025, 0.8749, 0.8177], ["O", 0.6977, 0.8872, 0.3917], ["O", 0.1343, 0.7475, 0.1067], ["Be", 0.1456, 0.4197, 0.182], ["O", 0.6582, 0.8785, 0.6259], ["O", 0.6445, 0.6234, 0.2786], ["O", 0.96, 0.8995, 0.2722], ["Zr", 0.3853, 0.0862, 0.2682], ["Be", 0.1045, 0.242, 0.5657], ["O", 0.3679, 0.9594, 0.58], ["Be", 0.7676, 0.2702, 0.0981], ["Be", 0.9923, 0.0335, 0.6449], ["O", 0.7235, 0.9191, 0.8776], ["O", 0.5842, 0.7916, 0.0737], ["O", 0.8674, 0.6918, 0.1621], ["O", 0.9157, 0.2648, 0.8171], ["Be", 0.5063, 0.222, 0.4516], ["O", 0.3214, 0.0838, 0.0842], ["O", 0.7116, 0.4396, 0.7229], ["Be", 0.3447, 0.788, 0.3315], ["Be", 0.5942, 0.4465, 0.0174], ["O", 0.3885, 0.6866, 0.2311], ["O", 0.4167, 0.4887, 0.5696], ["O", 0.1764, 0.9336, 0.9392], ["O", 0.7467, 0.1696, 0.0008], ["Be", 0.627, 0.2717, 0.2269], ["Be", 0.6752, 0.8875, 0.01], ["O", 0.7726, 0.2864, 0.4729], ["O", 0.3349, 0.2678, 0.9685], ["O", 0.1926, 0.8901, 0.6998], ["O", 0.2062, 0.0916, 0.3067], ["O", 0.636, 0.7066, 0.8155], ["Zr", 0.9058, 0.3047, 0.3551], ["O", 0.1255, 0.3361, 0.317], ["O", 0.5529, 0.3488, 0.9112], ["Be", 0.2274, 0.1946, 0.0301], ["O", 0.3643, 0.8326, 0.0372], ["Zr", 0.0166, 0.3187, 0.9563], ["O", 0.8401, 0.47, 0.3116], ["O", 0.0046, 0.9926, 0.7935], ["Zr", 0.8215, 0.8258, 0.5324], ["O", 0.5193, 0.0838, 0.413], ["O", 0.3453, 0.3317, 0.7504], ["O", 0.4544, 0.7504, 0.4436], ["Zr", 0.0869, 0.971, 0.3893], ["O", 0.9649, 0.0722, 0.0075], ["Be", 0.6992, 0.8254, 0.7634], ["O", 0.99, 0.139, 0.2968], ["O", 0.9001, 0.3284, 0.1085], ["Be", 0.3706, 0.552, 0.1673], ["O", 0.836, 0.6895, 0.4103], ["Be", 0.1197, 0.2046, 0.2498], ["O", 0.1454, 0.4359, 0.9042], ["O", 0.058, 0.71, 0.5992], ["O", 0.1359, 0.264, 0.1145], ["O", 0.5165, 0.105, 0.9531], ["O", 0.0364, 0.5275, 0.1546], ["O", 0.8358, 0.7508, 0.7122], ["O", 0.4031, 0.4672, 0.2854], ["Be", 0.3451, 0.8479, 0.683], ["Be", 0.6464, 0.3619, 0.4661], ["Be", 0.9801, 0.6937, 0.7201], ["Be", 0.6199, 0.2053, 0.9127], ["O", 0.3101, 0.0922, 0.7676], ["Be", 0.0804, 0.0481, 0.913], ["O", 0.5641, 0.284, 0.571], ["O", 0.9412, 0.5444, 0.7019], ["Zr", 0.5304, 0.3857, 0.7185], ["O", 0.3642, 0.2527, 0.3793], ["O", 0.9249, 0.5209, 0.9451], ["Zr", 0.5254, 0.9155, 0.494], ["Zr", 0.3758, 0.9917, 0.9125], ["Be", 0.3505, 0.589, 0.6662], ["O", 0.6567, 0.5069, 0.4768], ["O", 0.5763, 0.3175, 0.3508], ["Be", 0.4372, 0.1883, 0.0416], ["O", 0.8582, 0.0997, 0.6567], ["O", 0.7475, 0.9334, 0.1239]]}, "run_times": ["r²SCAN and HSE06 on the channel's crystal in our DFT code (8 atoms): 28 s on 16 vCPUs (AMD EPYC).", "melt, quench and vibrations of the glass with PET-MAD, 6 runs (120 atoms): 2,564 to 3,360 s each on 4 vCPUs (AMD EPYC).", "r²SCAN relaxation of the glass in our DFT code, 6 runs (120 atoms): 174 to 343 s each on 16 vCPUs (AMD EPYC, Intel Xeon).", "levels of the glass in our DFT code, once with HSE06 and twice with dielectric-dependent PBE0, 6 runs (120 atoms): 174 to 747 s each on 16 vCPUs (AMD EPYC, Intel Xeon).", "melt and quench of the insulator on the channel with PET-MAD, 10 runs (268 atoms): 1,334 to 3,686 s each on 16 vCPUs (AMD EPYC).", "r²SCAN relaxation of the stack in our DFT code, 10 runs (268 atoms): 171 to 715 s each on 16 vCPUs (AMD EPYC, Intel Xeon)."]}